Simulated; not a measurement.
{"formula": "CaEuP2O7", "space_group": "P-1", "property": "band gap", "method": {"name": "HSE06, without phonons or spin–orbit coupling", "program": "our DFT code", "known_error": "In our tests on three rock-salt chalcogenides of divalent europium, HSE06's gap was 1 to 1.5 eV narrower than the measured one, and we have no test on its other compounds."}, "notes": ["With divalent europium this gap depends on the code: VASP's is usually about 0.3 eV narrower than our DFT code's.", "HSE06 with spin–orbit coupling isn't set up here for magnets.", "Coordinates of k are in the reciprocal axes of the conventional cell.", "The remaining notes are on the crystal's structure and ground state.", "r²SCAN can make the volume of a compound of divalent Eu 5% too small.", "r²SCAN puts europium's filled 4f states too high, so the real gap may be much wider than r²SCAN's.", "r²SCAN can choose the wrong magnetic order, or give one to a crystal that really has none."], "caution": "The crystal's structure or ground state is in some doubt; see the notes after the results.", "structure": {"cell": {"a": 6.833, "b": 6.828, "c": 6.872, "alpha": 65.29, "beta": 84.23, "gamma": 88.32}, "sites": [["Ca", "2i", 0.1524, 0.2664, 0.1012], ["Eu", "2i", 0.3695, 0.697, 0.2666], ["P", "2i", 0.1396, 0.1831, 0.6314], ["P", "2i", 0.3563, 0.7739, 0.7652], ["O", "2i", 0.0636, 0.9081, 0.261], ["O", "2i", 0.1366, 0.3528, 0.4027], ["O", "2i", 0.1928, 0.6495, 0.9433], ["O", "2i", 0.2575, 0.9851, 0.5993], ["O", "2i", 0.2543, 0.2439, 0.7757], ["O", "2i", 0.4336, 0.6539, 0.6338], ["O", "2i", 0.4842, 0.1584, 0.133]], "relaxed_in": "r²SCAN", "starting_structure": "a guess, made by putting other elements into another crystal's structure, and relaxing or resizing it with learned potentials"}, "values": {"band_gap_eV": 3.24, "gap_type": "direct", "valence_top_at": "Γ", "conduction_bottom_at": "Γ", "least_direct_gap_eV": 3.24, "band_gap_with_spin_orbit_eV": null}, "ground_state": {"method": "r²SCAN", "program": "our DFT code", "energy_above_hull_meV_per_atom": 9, "band_gap_eV": 1.07, "magnetic_order": "ferromagnetic", "kind_of_order_is_decided_in_this_method": false}, "notes_on_the_results": {"notes": ["Both edges belong to the majority spin.", "The valence bands are as high at the zone-boundary point k = (0.5, 0.5, 0.5), to within 0.01 eV.", "The remaining notes are on the crystal's structure and ground state.", "Going by its formulas, the lowest mixture of competing phases holds more trivalent Eu than the crystal does. r²SCAN binds that ion too weakly, and so puts the crystal too low against that mixture.", "The magnetic order is undecided, since the lowest states are too close to rank with confidence.", "The gap depends on the order: in r²SCAN and on the same k-points, another state, with opposed spins and no net moment, has a gap that is 0.08 eV wider."]}, "run_times": {"this_property": ["Our DFT code, HSE06 single point with band energies (22 atoms, 3×3×3 k-mesh, bands at 7 k-points, spin-polarised): 72 s on 16 vCPUs (Intel Xeon)."]}}